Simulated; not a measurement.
{"formula": "Fe2Ru2Ir5", "space_group": "C2/m", "property": "magnetic ground state among collinear orders", "method": {"name": "r²SCAN", "program": "dft", "known_error": "On metals of V to Ni other than oxides and halides in our tests, it told rightly whether a magnet has a net moment or is an antiferromagnet in 82 of 96, made strong magnets' net moments 14% too large on average, and gave moments to 13 of 22 that have no magnetic order. Its competing phases and elements may have used any of our builds. Put on one zero, their energies agreed within 0.13 meV per atom in nine of ten, but about one magnetic run in fifty ended in another state."}, "notes": ["The moments are spins alone, and a site's is that within a sphere whose radius is about 0.4 of its atom's shortest bond.", "A label such as Ir2 counts that element's sites, in the structure's order.", "The values with spin–orbit coupling rest on a further run, with no atom moved and the spins started along c. All the others leave it out.", "r²SCAN puts the magnetic metals Cr, Fe and Co too low in energy beside many of their compounds, so one that has been made can seem unstable, most of all where that element is among its competing phases.", "Plain r²SCAN's moments in the antiferromagnetic metals that we tested were about right where the measured ones are large, but 1 to 2 μB too high where those are about 2 μB or less. Plain r²SCAN also gives moments, small or large, to many metals that have no magnetic order."], "caution": "Some of these results are doubtful; see the notes after them.", "values": {"magnetic_order": "antiferromagnetic", "kind_of_order_is_decided_in_this_method": true, "net_moment_μB_per_formula_unit": 0.0, "site_moments_μB": {"Fe": [3.02, -3.02], "Ru": [0.14, -0.14], "Ir2": [0.04, -0.04]}, "with_spin_orbit": {"sizes_of_spin_moments_μB": {"Fe": 3.0}}, "without_it_on_the_same_k_points": {"sizes_of_spin_moments_μB": {"Fe": 3.02}}, "list_of_orders": [{"order": "the ground state's order (spins opposed in all of the Fe–Fe pairs at 2.73 Å, all at 4.65 Å and all at 5.34 Å)", "energy_meV_per_magnetic_atom": -49}, {"order": "spins opposed in all of the Fe–Fe pairs at 2.73 Å, none at 4.65 Å and none at 5.34 Å", "energy_meV_per_magnetic_atom": -24}, {"order": "spins opposed in none of the Fe–Fe pairs at 2.73 Å, all at 4.65 Å and all at 5.34 Å", "energy_meV_per_magnetic_atom": -14.1}, {"order": "parallel spins", "energy_meV_per_magnetic_atom": 0}]}, "structure": {"cell": {"a": 11.195, "b": 3.813, "c": 6.036, "beta": 107.83}, "sites": [["Fe", "4i", 0.2206, 0, 0.3293], ["Ru", "4i", 0.3316, 0, 0.0056], ["Ir", "2a", 0, 0, 0], ["Ir", "4i", 0.1155, 0, 0.6705], ["Ir", "4i", 0.441, 0, 0.6671]], "relaxed_in": "r²SCAN", "starting_structure": "a calculated one from the Alexandria database"}, "ground_state": {"method": "r²SCAN", "program": "dft", "energy_above_hull_meV_per_atom": 85}, "notes_on_the_results": {"notes": ["By their coarse meshes of k-points, the list's energies can be several meV off.", "Spins are opposed in all of the Fe–Fe pairs at 2.74 Å and in none at 3.81 Å. The spins form alternating (001) layers, 2.0 to 3.8 Å apart.", "This is the lowest state found from 13 collinear starts. The list's distances and energies, per Fe, are from rougher runs with fewer k-points, on the structure relaxed from parallel spins. With the two compared states relaxed and with the full k-points, this state lies 58 meV per Fe below parallel spins. The list leaves out further states, from +7.7 up."]}}